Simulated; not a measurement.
{"formula": "La4CoIn12", "space_group": "Im-3m", "property": "magnetic moments under pressure", "method": {"name": "r²SCAN, from cells of slightly less and more volume with the shape and atoms relaxed, at 0 K", "program": "dft", "known_error": "In our tests of r²SCAN on three strongly magnetic metals, the net moment's fall with pressure was within 12% of the measured one in two of them, but three times too small in YFe₂, and in 29 crystals whose d ln m/d ln V was 1 or more, another meta-GGA found no magnetic order in half, and typically differed by a factor of two in the rest."}, "notes": ["The remaining notes are on the crystal's structure and ground state.", "r²SCAN puts the magnetic metals Cr, Fe and Co too low in energy beside many of their compounds, so one that has been made can seem unstable, most of all where that element is among its competing phases."], "caution": "The crystal's structure or ground state is in some doubt; see the notes after the results.", "structure": {"cell": {"a": 9.542}, "sites": [["La", "8c", 0.25, 0.25, 0.25], ["Co", "2a", 0, 0, 0], ["In", "12d", 0.25, 0, 0.5], ["In", "12e", 0.274, 0, 0]], "relaxed_in": "r²SCAN", "starting_structure": "a calculated one from the Alexandria database"}, "values": {"log_moment_slope_with_log_volume": 12.0, "hydrostatic_bulk_modulus_GPa": 57.4}, "ground_state": {"method": "r²SCAN", "program": "dft", "energy_above_hull_meV_per_atom": 30, "magnetic_order": "antiferromagnetic"}, "notes_on_the_results": {"notes": ["With 2% less and more volume (steps of 0.02 in ln V), and the shape and atoms relaxed, in the same magnetic order, the pressure changes by +1.22 and −1.08 GPa, which is a bulk modulus of 57.4 GPa.", "The integral of the spin density's size, which is 0.09 μB per atom, changes by −25.87% when squeezed and by +22.05% when stretched, so d ln m/d ln V is 11.98.", "The remaining notes are on the crystal's structure and ground state.", "Only some starts reach its moments, and DFT often gives such a metal moments that the real one lacks, so this one's may not be real.", "In its magnetic order, a distortion shifts atoms by up to 0.01 Å, which is averaged out in the structure that is given."]}, "run_times": {"this_property": ["r²SCAN relaxation in a fixed cell, 7 runs (34 atoms, 108 k-points, spin-polarised): from 75 s (1 step) to 2.3 min (3 steps) on 16 vCPUs (AMD EPYC), summing to 13 min."]}}